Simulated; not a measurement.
{"formula": "KLiSO4", "space_group": "P31c", "property": "electronic permittivity and Born charges", "method": {"name": "HSE06 perturbation theory, with the ions held, on the structure from r²SCAN", "program": "dft", "known_error": "In our tests of HSE06 on 19 crystals without moments, the electronic permittivity was typically 2% from the measured one, and at worst 35% too low."}, "notes": ["The indices and the reflectance, at normal incidence, hold well below the gap and above the vibrations, and the polarisability is by Clausius and Mossotti's relation. A single permittivity is a mean over directions, and the single index and the reflectance follow from the mean electronic permittivity. The principal indices are listed lowest first, and the birefringence is their spread.", "Tensors have x along a and y in the plane of a and b, and a Born tensor is that of the atom at its site's listed position, with a row for each direction of the field. An element's sites are numbered in the structure's order.", "The structure's stability wasn't tested in HSE06.", "The remaining notes are on the crystal's structure and ground state.", "The gap in r²SCAN is typically 20 to 30% too narrow, by our tests."], "values": {"electronic_permittivity": 2.15, "refractive_index": 1.47, "principal_refractive_indices": [1.466, 1.466, 1.467], "birefringence": 0.001, "reflectance_below_the_gap": 0.036, "electronic_polarisability_Å3_per_formula_unit": 6.51, "electronic_permittivity_tensor": [[2.15, 0, 0], [0, 2.15, 0], [0, 0, 2.15]], "born_charges_e": [{"site": "K", "mean": 1.19, "tensor": [[1.16, -0.01, 0], [0.01, 1.16, 0], [0, 0, 1.25]]}, {"site": "Li", "mean": 1.11, "tensor": [[1.11, 0.12, 0], [-0.12, 1.11, 0], [0, 0, 1.13]]}, {"site": "S", "mean": 3.39, "tensor": [[3.41, -0.01, 0], [0.01, 3.41, 0], [0, 0, 3.35]]}, {"site": "O1", "mean": -1.45, "tensor": [[-1.0, -0.02, 0], [0.02, -1.0, 0], [0, 0, -2.36]]}, {"site": "O2", "mean": -1.42, "tensor": [[-1.37, -0.46, -0.23], [-0.5, -1.75, -0.33], [-0.27, -0.33, -1.13]]}]}, "measured": ["Measured on LiKSO4 (hexagonal, P63): refractive index 1.4723 (at 589 nm, in the basal plane).", "Measured on LiKSO4 (P63): refractive index 1.4723 (at 589 nm, in the basal plane, 298 K).", "Measured on LiKSO4 (hexagonal 6, P63): refractive index 1.474 (at 546 nm, in the basal plane).", "Measured on KLiSO4 (II, P63): size of the birefringence 0.0006 (at 546.1 nm)."], "structure": {"cell": {"a": 5.11, "c": 8.706}, "sites": [["K", "2a", 0, 0, 0], ["Li", "2b", "1/3", "2/3", 0.1872], ["S", "2b", "1/3", "2/3", 0.7983], ["O", "2b", "1/3", "2/3", 0.9684], ["O", "6c", 0.0574, 0.3946, 0.7432]], "relaxed_in": "r²SCAN", "starting_structure": "a calculated one from the Materials Project"}, "ground_state": {"method": "r²SCAN", "program": "dft", "energy_above_hull_meV_per_atom": 0, "magnetic_order": "none"}, "notes_on_the_results": {"notes": ["The remaining notes are on the crystal's structure and ground state.", "The crystal's relaxation began in space group Cc with 14 atoms in the primitive cell, and ended within 0.03 Å of the higher symmetry of space group P31c."]}, "run_times": {"this_property": ["HSE06 single point (14 atoms, 18 k-points): 14 s on 16 vCPUs (Intel Xeon).", "HSE06 DFPT permittivity and Born charges with their ground state (14 atoms, 18 k-points, further k-points of its own for the field's response): 73 s on 16 vCPUs (Intel Xeon).", "Together these used 23 vCPU-minutes."]}}